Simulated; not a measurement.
{"formula": "BaCoN", "space_group": "Pnma", "property": "magnetic ground state among collinear orders", "method": {"name": "r²SCAN", "program": "dft", "known_error": "On insulators without a U in our tests, it told rightly whether a magnet has a net moment or is an antiferromagnet in 124 of 135, missed measured ordered moments by 0.4 μB on average, and gave an order to 9 of 22 that really have none. Its competing phases and elements may have used any of our builds. Put on one zero, their energies agreed within 0.13 meV per atom in nine of ten, but about one magnetic run in fifty ended in another state."}, "notes": ["The moments are spins alone, and a site's is that within a sphere whose radius is about 0.4 of its atom's shortest bond.", "A label such as Co1 counts that element's sites, in the structure's order."], "caution": "Some of these results are doubtful; see the notes after them.", "structure": {"cell": {"a": 9.59, "b": 23.654, "c": 5.475}, "sites": [["Ba", "4c", -0.0021, 0.25, 0.0018], ["Ba", "8d", 0.1594, 0.5492, 0.4946], ["Ba", "8d", 0.169, 0.1515, 0.4595], ["Co", "4a", 0, 0, 0], ["Co", "8d", 0.0079, 0.6033, 0.0395], ["Co", "8d", 0.1557, 0.6984, 0.4626], ["N", "4c", 0.2717, 0.25, 0.1694], ["N", "8d", 0.0693, 0.0576, 0.1834], ["N", "8d", 0.0834, 0.6493, 0.2559]], "relaxed_in": "r²SCAN", "starting_structure": "a calculated one from the Materials Project"}, "values": {"magnetic_order": "antiferromagnetic", "kind_of_order_is_decided_in_this_method": true, "net_moment_μB_per_formula_unit": 0.0, "site_moments_μB": {"Co1": [1.54, -1.54], "Co2": [1.39, -1.39], "Co3": [1.41, -1.41]}, "list_of_orders": [{"order": "the ground state's order (spins opposed in all of the Co1–Co2 pairs at 2.44 Å, all of the Co3–Co3 pairs at 2.48 Å, all of the Co2–Co3 pairs at 3.53 Å and all at 4.02 Å)", "energy_meV_per_magnetic_atom": -12.6}, {"order": "spins opposed in all of the Co1–Co2 pairs at 2.44 Å, half of the Co3–Co3 pairs at 2.48 Å, all of the Co2–Co3 pairs at 3.53 Å and all at 4.02 Å", "energy_meV_per_magnetic_atom": -10.9}, {"order": "spins opposed in all of the Co1–Co2 pairs at 2.44 Å, none of the Co3–Co3 pairs at 2.48 Å, all of the Co2–Co3 pairs at 3.53 Å and all at 4.02 Å", "energy_meV_per_magnetic_atom": -9.4}, {"order": "spins opposed in none of the Co1–Co2 pairs at 2.44 Å, none of the Co3–Co3 pairs at 2.48 Å, all of the Co2–Co3 pairs at 3.53 Å and all at 4.02 Å", "energy_meV_per_magnetic_atom": 0}]}, "ground_state": {"method": "r²SCAN", "program": "dft", "energy_above_hull_meV_per_atom": 0}, "notes_on_the_results": {"notes": ["By their coarse meshes of k-points, the list's energies can be several meV off.", "Spins are opposed in all of the Co3–Co3 pairs at 2.44 Å and in all of the Co1–Co2 pairs at 2.45 Å. The spins form alternating (010) layers, 2.2 to 2.4 Å apart. The pairs that N bridges at over 140° are Co–N–Co at 3.53 Å (177°), all opposed.", "This is the lowest state found from 89 collinear starts. The list's distances and energies, per Co, are from rougher runs with fewer k-points, on the structure relaxed from parallel spins. With the two compared states relaxed and with the full k-points, this state lies 19.6 meV per Co below the state that parallel spins led to. Some spins of a parallel start turned over by themselves, so there is no relaxed parallel state to compare with. The list leaves out further states, from −7.4 up.", "Calculated moments can open a gap as narrow as this crystal's in one that is really a metal, as r²SCAN's do in TaSe₂, though a real gap may also be wider."]}}